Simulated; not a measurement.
{"formula": "ZrO", "space_group": "P-62m", "property": "dilute substitutional solute", "of": {"solute": "Cu"}, "method": {"name": "r²SCAN supercell, relaxed in a fixed cell and corrected for its strain", "program": "dft", "known_error": "In pure non-magnetic metals, plain r²SCAN missed 22 measured heats of solution by 0.13 eV on average and up to 0.5, 32 changes of volume by 0.6 Å³ and up to 3.8, with transition metals' the worst, and 18 bindings with a vacancy by 0.07 eV and up to 0.2, and all three heats at saturation were 0.3 to 0.7 eV too high; no compound was checked."}, "notes": ["One atom of Cu took the place of one of O or Zr in a supercell of 54 atoms that repeats every 9.6 Å, and the atoms were relaxed in the fixed cell. Each of three unlike sites was calculated.", "No site between the atoms was calculated. Each relaxation kept its starting symmetry, so a lower form with less would have been missed. Zero-point motion and the entropy of vibrations are left out.", "An element's sites are numbered in the order in which the structure lists them."], "caution": "The crystal's structure or ground state is in some doubt; see the notes after the results.", "values": {"heat_of_solution_from_its_element_eV": null, "heat_of_solution_at_saturation_eV": null, "change_of_volume_Å3_per_solute_atom": null}, "structure": {"cell": {"a": 5.283, "c": 3.195}, "sites": [["Zr", "1a", 0, 0, 0], ["Zr", "2d", "1/3", "2/3", 0.5], ["O", "3f", 0.4058, 0, 0]], "relaxed_in": "r²SCAN", "starting_structure": "a calculated one from the Materials Cloud three-dimensional crystals database, as copied in the data set Massive Atomic Diversity"}, "ground_state": {"method": "r²SCAN", "program": "dft", "energy_above_hull_meV_per_atom": 0, "magnetic_order": "none"}, "notes_on_the_results": {"notes": ["With the Cu on Zr2, a check fails. The electrons or holes that it frees crowd the bands of so small a supercell, which can make its energy far too high. So the numbers below are only as calculated, and none counts as a value.", "Its heat of solution on O is 3.61 eV, counted from fcc Cu (space group Fm-3m). That is for the growth of the host that favours the solute most, with a chemical potential, counted from the element at 0 K, of −5.67 eV for O, in equilibrium with solid Zr₂O from OQMD. It would be 4.02 eV on Zr2 and 4.52 eV on Zr1, in the growth that favours each. So those differences aren't site preferences. In a growth in which the host is poorest in O, the Cu prefers the site of O to that of Zr2 by 0.66 eV. In a growth in which the host is poorest in Zr, the Cu prefers the site of O to that of Zr2 by 0.16 eV. At saturation the heat on O is 3.87 eV, with chemical potentials, counted from the elements at 0 K, of −0.15 eV for Cu and −5.56 eV for O, in equilibrium with solid Zr₁₄Cu₅₁ from the Materials Project and solid Zr₄Cu₂O (structure by analogy). That heat depends on how stable solid Zr₄Cu₂O really is, for which only a predicted structure was used. The higher that is, the less dissolves.", "Relaxing moves the nearest atoms: 5 Zr by 0.10 to 0.48 Å outwards. By the cell's stress and the host's bulk modulus, each atom of Cu would swell the crystal by 12.8 Å³, or 99% of a mean atom's volume. For the fixed cell's strain, 0.10 eV has been taken off its energy there. For so large a misfit, larger cells changed the heats by up to 0.2 eV in our tests. The Cu itself has next to no moment. The cell has a net moment of 0.84 μB. The heat is that of this magnetic state, though a real metal may screen such moments, and the functional may overstate them.", "The remaining notes are on the crystal's structure and ground state.", "The ground state's bands, in r²SCAN, touch or overlap only slightly, and that functional can close a real gap."]}, "run_times": {"this_property": ["Choice of a supercell: 3 s on 16 vCPUs (AMD EPYC).", "r²SCAN single point, 3 runs (6 atoms, 1,944 k-points): 19 to 20 s each on 4 vCPUs (AMD EPYC), summing to 58 s.", "r²SCAN single point, 6 runs (54 atoms): from 44 s (3×3×3 k-mesh, spin-polarised) to 5.9 min (6×6×6 k-mesh, spin-polarised) on 16 vCPUs (AMD EPYC), summing to 13 min.", "r²SCAN relaxation in a fixed cell, 8 runs (54 atoms, 3×3×3 k-mesh): from 25 s (6 steps) to 97 s (spin-polarised, 5 steps) on 16 vCPUs (AMD EPYC), summing to 6.9 min.", "Together these used 5.4 vCPU-hours.", "Its runs, timed or not, include those on the perfect crystal, but not any shared ones behind its elements' energies and its competing phases."]}}